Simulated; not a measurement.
{"formula": "Co2AgZn3", "space_group": "Cmmm", "property": "plasma frequency and Fermi velocity", "method": {"name": "r²SCAN", "program": "The DFT code and BoltzTraP2 26.3.1", "known_error": "In our tests on 28 metals, its plasma frequencies missed the measured ones by 13% in the median and were mostly too high, most of all in the magnets Fe and FeSn, at 1.7 and 2.6 times the measured."}, "notes": ["BoltzTraP2 interpolated the bands from 14246 irreducible k-points. The sums over the Fermi surface are at 300 K, without spin–orbit coupling. The plasma frequency is Drude's, unscreened. All electrons are taken to have one mean free path λ, which isn't calculated. Correlations that make electrons heavier are left out.", "These are the figures of the magnetic order that is given, and can change much with that order.", "The remaining notes are on the crystal's structure and ground state.", "r²SCAN puts the magnetic metals Cr, Fe and Co too low in energy beside many of their compounds, so one that has been made can seem unstable, most of all where that element is among its competing phases.", "r²SCAN can give a metal moments that are too large, or that the real one lacks, and can choose the wrong order."], "caution": "The crystal's structure or ground state is in some doubt; see the notes after the results.", "values": {"plasma_frequency_eV": 6.02, "rms_fermi_velocity_1e5_m_per_s": 8.63, "resistivity_times_mean_free_path_1e-16_ohm_m2": 13.7, "lowest_plasma_frequency_eV": 5.69, "highest_plasma_frequency_eV": 6.46, "resistivity_times_mean_free_path_along_best_axis_1e-16_ohm_m2": 13.0, "resistivity_times_mean_free_path_along_worst_axis_1e-16_ohm_m2": 14.2, "spin_polarisation_of_current_percent": 92}, "structure": {"cell": {"a": 3.848, "b": 11.674, "c": 3.552}, "sites": [["Co", "4i", 0, 0.3311, 0], ["Ag", "2a", 0, 0, 0], ["Zn", "2c", 0.5, 0, 0.5], ["Zn", "4j", 0, 0.1753, 0.5]], "relaxed_in": "r²SCAN", "starting_structure": "a guess, made by putting other elements into a known structure and scaling its cell"}, "ground_state": {"method": "r²SCAN", "program": "dft", "energy_above_hull_meV_per_atom": 100, "magnetic_order": "ferromagnetic", "kind_of_order_is_decided_in_this_method": false}, "notes_on_the_results": {"notes": ["The plasma frequency is 6.46 eV along c, 5.90 along a and 5.69 along b, with a root mean square of 6.02.", "The resistivity times λ is 13.0 × 10⁻¹⁶ Ω m² along c, 13.9 along a and 14.2 along b, with a harmonic mean of 13.7.", "The mean plasma frequency is 5.90 eV for the majority spin and 1.23 eV for the minority spin, which add in squares. In these sums the two spins have 0.15 and 0.10 states per eV and atom, with root-mean-square velocities of 10.9 and 2.81 × 10⁵ m/s. With one relaxation time, the current's spin polarisation is 92%, in favour of the majority spin.", "The remaining notes are on the crystal's structure and ground state.", "The crystal's relaxation moved far from the starting structure."]}, "run_times": {"this_property": ["r²SCAN single point with band energies, 30 runs (6 atoms, 1,078 k-points, spin-polarised): from 20 s (bands at 250 k-points) to 33 s (bands at 836 k-points) on 16 vCPUs (AMD EPYC), summing to 13 min.", "BoltzTraP2, band interpolation and Boltzmann transport, 3 runs (6 atoms, 8 bands): from 19 s (250 irreducible k-points) to 37 s (1,786 irreducible k-points) on 4 vCPUs (AMD EPYC), summing to 79 s.", "BoltzTraP2, band interpolation and Boltzmann transport, 2 runs (6 atoms, 8 bands): 60 s (5,018 irreducible k-points) and 10 min (14,246 irreducible k-points) on 32 vCPUs.", "Together these used 9.6 vCPU-hours."]}}